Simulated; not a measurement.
{"formula": "K2SCl6", "space_group": "Fm-3m", "property": "Bader charges", "method": {"name": "r²SCAN+rVV10, with Bader's analysis of the density", "program": "our DFT code", "known_error": "In our tests on over 100 crystals, our DFT code's and VASP's mean charges of an element differed by 0.01 e in the median, and by about 0.3 e at most, in perchlorates, where our DFT code's match a calculation with all the electrons."}, "notes": ["A Bader charge is not an oxidation state: in a salt it's usually smaller, and in an alloy it also counts how the atoms share the space.", "Our own script averages the atoms' charges, and gives any maximum of the density on a bond between two like atoms of a non-metal or metalloid to those atoms.", "The remaining notes are on the crystal's structure and ground state.", "The gap of a halide in r²SCAN+rVV10 is typically 25 to 35% too narrow, by our tests."], "structure": {"cell": {"a": 9.617}, "sites": [["K", "8c", 0.25, 0.25, 0.25], ["S", "4a", 0, 0, 0], ["Cl", "24e", 0.2413, 0, 0]], "relaxed_in": "r²SCAN+rVV10", "starting_structure": "a calculated one, made by putting other elements into a structure from the Materials Project or the Crystallography Open Database and relaxing it with the learned potential PET-OMat"}, "values": {"mean_charges_e": {"K": 0.88, "S": 0.91, "Cl": -0.45}, "mean_basin_volumes_Å3": {"K": 20.9, "S": 11.6, "Cl": 28.2}}, "ground_state": {"method": "r²SCAN+rVV10", "program": "our DFT code", "energy_above_hull_meV_per_atom": 0, "magnetic_order": "none"}, "notes_on_the_results": {"notes": ["The remaining notes are on the crystal's structure and ground state.", "The crystal's relaxation began in space group C2/m with 9 atoms in the primitive cell, and ended within 0.03 Å of the higher symmetry of space group Fm-3m."]}, "run_times": {"this_property": ["Our DFT code, r²SCAN+rVV10 single point with Bader charges (9 atoms, 192 k-points): 34 s on 4 vCPUs (Intel Xeon)."]}}